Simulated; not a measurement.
{"formula": "RbGaSn", "space_group": "P6_3/mmc", "property": "a calculation that gave no result", "of": {"calculation": "an absorption spectrum with spin–orbit coupling", "settings": {"gap": "HSE06", "wavelength": 589, "thickness": 500}}, "method": {"name": "an absorption spectrum with spin–orbit coupling, for the crystal as relaxed in r²SCAN", "program": "dft"}, "notes": ["The remaining notes are on the crystal's structure and ground state.", "The ground state's two gaps alone don't show whether spin–orbit coupling has inverted the bands."], "caution": "The crystal's structure or ground state is in some doubt; see the notes after the results.", "structure": {"cell": {"a": 4.562, "c": 11.775}, "sites": [["Rb", "2a", 0, 0, 0], ["Ga", "2c", "1/3", "2/3", 0.25], ["Sn", "2d", "1/3", "2/3", 0.75]], "relaxed_in": "r²SCAN", "starting_structure": "a calculated one from the Alexandria database"}, "ground_state": {"method": "r²SCAN", "program": "dft", "energy_above_hull_meV_per_atom": 10, "magnetic_order": "none"}, "notes_on_the_results": {"notes": ["With spin–orbit coupling r²SCAN's bands have no gap, against 0.08 eV without it, and a metal's spectrum with the coupling hasn't been set up here.", "The remaining notes are on the crystal's structure and ground state.", "In r²SCAN, a gap as narrow as this crystal's is often half the real one, or less."]}, "run_times": {"this_calculation": ["r²SCAN single point, 2 runs (6 atoms): 9 s (50 k-points) and 19 s (605 k-points) on 4 vCPUs (Intel Xeon).", "r²SCAN+SOC single point with band energies (6 atoms, 192 k-points, with a search for the band edges over many further k-points): 13 s on 16 vCPUs (AMD EPYC).", "Together these used 5.3 vCPU-minutes."]}}